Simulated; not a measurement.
{"material": "amorphous SiO₂/largely crystalline HfO₂ with an oxide layer of 75% Tc and 25% Ba", "family": "dipole layers between amorphous silica and largely crystalline hafnia", "design": {"dopant": "Tc", "codopant": "Ba", "share": 25}, "added_cations_1e14_per_cm2": {"Ba": 1.81, "Tc": 5.44}, "method": "Learned potentials made this structure. NEP89 quenched the two films, and PET-MAD relaxed them, and then, with every mass set to 25 u, melted the middle of the stack at 5000 K, held it at 3200 K for 4.5 ps, cooled it to 1400 K in 9 ps and then to 100 K, and relaxed it. r²SCAN at 500 eV (PAW, Γ point, dipole correction) then relaxed it for up to 12 steps, towards 0.12 eV/Å. Atoms tagged 0 stayed where the potentials put them, and those tagged 2 moved as one body. The undoped stacks' and crystalline oxides' values were calculated beforehand in the DFT code, with the same PAW files. A threshold shift is the vacuum step of a blank, which is the same stack with a layer of HfO₂, less this stack's. In trials with Tc alone, no chain of bonds joined the silica to the hafnia in 8 of 11 cells. The shift of such a cell is that of two separate faces with the oxide between them, and not of a bonded gate stack.", "check_against_measurements": "This method missed its check: for six elements, differences between mean shifts were 0.32 V off, where 0.25 was allowed and predicting no change gives 0.44. That supports a large change's direction, and not its size. The other quantities are unchecked. No measured shift was compared for Ba. No measured shift was compared for Tc.", "limits": "There is no silicon channel, gate metal or fixed charge, and the layer was put at the interface by hand. The potentials have no explicit long-range electrostatics. PET-MAD's energies favour large dipoles more than r²SCAN's do, so it probably exaggerates differences between layers. The slab's free faces can set its gap. The melt's height is fixed by an assumed volume for each oxide, which the added thickness mostly repeats.", "note": "This is one small glass. Its step scatters from glass to glass by 0.6 to 1.2 V, depending on the layer, so only the mean of many is a prediction. A state's shares are as the DFT code divides it among the atoms, and another division would give other shares.", "zero_of_the_shifts": "The blank only adds HfO₂ to HfO₂, which should shift nothing, yet its vacuum step lies 0.26 ± 0.05 V from that of the stack with no layer, for an unknown cause. So the zero of these shifts is unsure by about that much, and those from the blank were mostly more negative than the measured ones.", "r2SCAN": {"vacuum_step_hafnia_less_silica_eV": -0.662, "slab_gap_eV": 1.11, "highest_filled_state_shares": {"O": 0.94, "Si": 0.0, "Hf": 0.06, "Tc": 0.0, "Ba": 0.0}, "lowest_empty_state_shares": {"O": 0.47, "Si": 0.0, "Hf": 0.03, "Tc": 0.5, "Ba": 0.0}, "threshold_shift_V": -0.364, "largest_force_left_eV_per_angstrom": 0.114, "dopants": {"Ba": {"effective_coordination_number": 4.47, "oxygen_bond_angstrom": 2.669, "share_of_its_oxygens_on_Si": 0.54, "share_of_its_oxygens_on_Hf": 0.08}, "Tc": {"effective_coordination_number": 4.03, "oxygen_bond_angstrom": 1.728, "share_of_its_oxygens_on_Si": 0.04, "share_of_its_oxygens_on_Hf": 0.54}}, "Si_O_Si_bridges": 47, "oxygens_on_one_Si": 3, "O_O_bonds": 0}, "structure_from_the_learned_potentials": {"cell_angstrom": [10.5, 10.5, 32.0], "elements": "O Si O Si O O O O O O Si O Si O O O O Si O Si O O O Si O O Si O O O O Si Si Si O O Si O Si O O O O O O O Si Si Si O Si O Si Si O Si O O O O Si O Si Si O O O O O O Si O O Hf O O O O O O O Hf O O Hf O O Hf Hf Hf Hf O O O O O Hf O O O O O Hf O Hf Hf Hf O Hf O Hf Hf O O O Hf O Hf Hf O O O O Hf O O O O O O Hf O O Hf O O Hf O O Hf Hf O O O Tc O O Ba O O O O O O O Tc O Tc O O O O O O Tc O O O Ba Tc O Tc O O O", "tags": "1000110001011011010110111001100111110001110011100010011110000100000001001121121222111222111222112121122121211221121121122122122221122211211222111111111111111111111111111111111", "positions_angstrom": [[1.06, 3.248, 10.444], [8.499, 0.38, 6.583], [6.005, 5.307, 8.175], [9.253, 5.872, 7.118], [8.872, 9.496, 16.446], [7.0, 3.368, 9.894], [2.183, 1.842, 8.364], [8.112, 10.235, 8.026], [0.698, 2.908, 6.443], [5.999, 9.033, 9.322], [9.8, 2.844, 7.29], [8.58, 5.57, 10.667], [0.959, 1.971, 9.472], [5.594, 0.103, 7.556], [2.769, 2.816, 12.352], [8.787, 1.0, 11.064], [1.512, 9.627, 8.032], [6.168, 8.077, 10.567], [10.091, 1.973, 8.627], [8.967, 7.017, 10.061], [4.595, 4.248, 10.177], [7.318, 10.379, 5.571], [6.604, 0.965, 9.912], [5.041, 5.464, 11.195], [7.796, 8.006, 10.735], [7.854, 5.862, 6.285], [1.434, 7.113, 6.268], [10.375, 9.712, 12.326], [2.978, 8.242, 9.935], [1.994, 0.681, 6.003], [9.397, 4.352, 7.656], [0.471, 8.216, 12.072], [10.259, 0.703, 11.672], [1.245, 3.186, 12.124], [0.062, 7.197, 13.252], [4.694, 0.879, 14.206], [5.011, 2.874, 6.368], [5.503, 6.865, 6.068], [4.252, 7.87, 6.075], [5.658, 6.605, 10.226], [2.134, 8.342, 12.234], [0.914, 0.659, 10.444], [9.069, 6.907, 8.381], [4.816, 9.271, 5.36], [10.387, 7.629, 10.646], [3.713, 6.226, 11.785], [7.934, 4.802, 11.977], [2.5, 8.381, 8.424], [2.096, 2.129, 6.759], [8.59, 2.023, 6.56], [3.442, 7.804, 11.434], [5.71, 4.23, 5.787], [5.738, 3.947, 9.051], [10.261, 5.578, 13.663], [8.674, 5.4, 13.28], [7.499, 2.09, 10.917], [0.65, 4.578, 12.714], [1.685, 7.072, 7.888], [0.053, 6.23, 6.15], [9.991, 10.393, 6.277], [1.025, 9.971, 6.502], [9.318, 0.679, 20.775], [6.66, 10.376, 8.738], [6.28, 5.552, 6.574], [3.852, 8.416, 7.542], [5.303, 1.534, 5.486], [3.381, 3.003, 6.334], [5.571, 2.79, 7.912], [1.128, 8.597, 5.674], [0.288, 1.904, 12.622], [5.718, 0.02, 5.933], [2.946, 6.941, 5.583], [1.345, 2.663, 22.521], [9.718, 1.692, 22.546], [6.408, 9.182, 24.821], [9.402, 6.732, 18.2], [6.407, 8.249, 20.989], [6.406, 3.935, 24.822], [8.476, 1.298, 18.098], [8.158, 3.609, 26.633], [8.158, 8.86, 26.634], [4.656, 5.049, 25.115], [9.121, 3.937, 18.756], [6.402, 3.351, 21.101], [1.076, 4.308, 21.244], [9.907, 9.183, 24.817], [1.164, 1.167, 26.58], [8.156, 10.298, 25.107], [1.11, 9.378, 21.064], [2.812, 6.819, 22.52], [2.727, 1.699, 19.284], [9.91, 1.208, 24.626], [4.658, 1.167, 26.58], [2.904, 3.936, 24.823], [1.364, 0.138, 15.347], [2.913, 8.358, 21.007], [4.658, 10.297, 25.108], [4.532, 2.629, 22.562], [1.155, 3.607, 26.64], [6.343, 0.303, 21.067], [2.963, 5.18, 21.294], [6.407, 6.459, 24.631], [2.906, 7.713, 26.212], [5.0, 5.105, 22.868], [2.906, 2.46, 26.208], [10.033, 2.057, 19.366], [9.907, 2.462, 26.208], [4.675, 7.694, 22.686], [8.053, 9.468, 21.289], [1.153, 8.86, 26.634], [1.157, 5.047, 25.115], [9.845, 6.767, 22.442], [1.118, 7.899, 22.638], [2.91, 1.213, 24.62], [8.147, 7.985, 22.748], [4.759, 9.343, 21.335], [4.653, 3.607, 26.636], [6.61, 6.696, 22.424], [2.908, 1.449, 22.634], [9.91, 3.932, 24.821], [8.15, 1.17, 26.578], [1.074, 5.379, 23.034], [1.163, 6.419, 26.584], [1.156, 10.299, 25.107], [9.852, 8.508, 20.968], [2.912, 6.463, 24.628], [2.906, 9.187, 24.825], [9.907, 6.459, 24.63], [8.159, 6.419, 26.586], [0.348, 2.026, 17.154], [6.421, 1.641, 22.566], [6.405, 1.209, 24.622], [4.658, 8.856, 26.634], [6.408, 7.711, 26.212], [8.07, 2.628, 22.938], [1.154, 0.087, 22.727], [9.907, 7.715, 26.21], [7.854, 6.037, 20.525], [4.595, 0.015, 23.019], [6.405, 2.462, 26.205], [8.159, 5.049, 25.113], [4.657, 6.416, 26.59], [1.972, 2.821, 15.06], [10.426, 5.802, 20.77], [3.165, 8.198, 18.486], [6.256, 3.095, 14.753], [8.171, 0.112, 22.988], [3.884, 1.067, 11.187], [1.483, 8.512, 18.879], [0.067, 5.541, 15.202], [1.056, 0.591, 19.535], [8.25, 3.229, 11.923], [3.577, 6.608, 18.825], [5.407, 5.668, 20.459], [4.928, 8.572, 11.641], [1.683, 1.596, 16.151], [3.292, 0.557, 20.842], [7.868, 10.226, 17.62], [4.364, 9.341, 19.083], [4.011, 3.189, 20.021], [8.187, 5.484, 23.013], [3.073, 1.421, 17.293], [7.449, 0.642, 14.529], [3.134, 8.306, 16.785], [4.891, 4.227, 21.198], [7.018, 5.492, 18.04], [7.928, 9.262, 19.04], [1.406, 3.156, 19.461], [0.413, 7.736, 16.119], [6.204, 1.621, 13.959], [9.884, 3.092, 21.054], [8.426, 5.548, 18.948], [6.283, 1.766, 12.135], [6.284, 5.062, 12.154], [6.286, 10.33, 17.068]]}, "structure_after_r2SCAN": {"cell_angstrom": [10.5, 10.5, 32.0], "elements": "O Si O Si O O O O O O Si O Si O O O O Si O Si O O O Si O O Si O O O O Si Si Si O O Si O Si O O O O O O O Si Si Si O Si O Si Si O Si O O O O Si O Si Si O O O O O O Si O O Hf O O O O O O O Hf O O Hf O O Hf Hf Hf Hf O O O O O Hf O O O O O Hf O Hf Hf Hf O Hf O Hf Hf O O O Hf O Hf Hf O O O O Hf O O O O O O Hf O O Hf O O Hf O O Hf Hf O O O Tc O O Ba O O O O O O O Tc O Tc O O O O O O Tc O O O Ba Tc O Tc O O O", "tags": "1000110001011011010110111001100111110001110011100010011110000100000001001121121222111222111222112121122121211221121121122122122221122211211222111111111111111111111111111111111", "positions_angstrom": [[1.07, 3.225, 10.449], [8.499, 0.38, 6.583], [6.005, 5.307, 8.175], [9.253, 5.872, 7.118], [8.948, 9.392, 16.602], [7.0, 3.357, 9.889], [2.183, 1.842, 8.364], [8.112, 10.235, 8.026], [0.698, 2.908, 6.443], [6.027, 9.012, 9.3], [9.8, 2.844, 7.29], [8.586, 5.567, 10.65], [0.966, 1.956, 9.47], [5.594, 0.103, 7.556], [2.776, 2.816, 12.381], [8.791, 0.988, 11.065], [1.512, 9.627, 8.032], [6.189, 8.074, 10.559], [10.091, 1.973, 8.627], [8.982, 7.016, 10.06], [4.604, 4.262, 10.179], [7.318, 10.379, 5.571], [6.602, 0.95, 9.927], [5.059, 5.467, 11.2], [7.815, 8.006, 10.739], [7.854, 5.862, 6.285], [1.434, 7.113, 6.268], [10.381, 9.692, 12.321], [2.998, 8.241, 9.929], [1.994, 0.681, 6.003], [9.397, 4.352, 7.656], [0.486, 8.197, 12.083], [10.266, 0.681, 11.661], [1.252, 3.166, 12.125], [0.104, 7.168, 13.257], [4.814, 0.772, 14.202], [5.011, 2.874, 6.368], [5.503, 6.865, 6.068], [4.252, 7.87, 6.075], [5.679, 6.604, 10.228], [2.152, 8.35, 12.221], [0.913, 0.638, 10.433], [9.069, 6.907, 8.381], [4.816, 9.271, 5.36], [10.404, 7.612, 10.652], [3.737, 6.234, 11.792], [7.951, 4.802, 11.964], [2.5, 8.381, 8.424], [2.096, 2.129, 6.759], [8.59, 2.023, 6.56], [3.461, 7.805, 11.428], [5.71, 4.23, 5.787], [5.738, 3.947, 9.051], [10.276, 5.554, 13.656], [8.689, 5.406, 13.262], [7.51, 2.085, 10.909], [0.649, 4.56, 12.69], [1.685, 7.072, 7.888], [0.053, 6.23, 6.15], [9.991, 10.393, 6.277], [1.025, 9.971, 6.502], [9.334, 0.368, 20.882], [6.66, 10.376, 8.738], [6.28, 5.552, 6.574], [3.852, 8.416, 7.542], [5.303, 1.534, 5.486], [3.381, 3.003, 6.334], [5.571, 2.79, 7.912], [1.128, 8.597, 5.674], [0.303, 1.874, 12.614], [5.718, 0.02, 5.933], [2.946, 6.941, 5.583], [1.439, 2.311, 22.599], [9.767, 1.353, 22.663], [6.484, 8.825, 24.927], [9.542, 6.473, 18.313], [6.483, 7.886, 21.114], [6.481, 3.578, 24.929], [8.383, 1.076, 18.326], [8.234, 3.252, 26.74], [8.233, 8.503, 26.74], [4.731, 4.692, 25.222], [9.254, 3.67, 18.843], [6.463, 2.959, 21.204], [1.161, 3.968, 21.338], [9.982, 8.826, 24.924], [1.24, 0.81, 26.687], [8.232, 9.941, 25.214], [1.204, 9.026, 21.18], [2.88, 6.463, 22.633], [2.762, 1.363, 19.4], [9.985, 0.852, 24.733], [4.734, 0.81, 26.686], [2.98, 3.579, 24.929], [1.364, -0.304, 15.467], [2.984, 7.96, 21.1], [4.734, 9.94, 25.215], [4.583, 2.284, 22.678], [1.231, 3.25, 26.747], [6.397, -0.061, 21.175], [3.069, 4.787, 21.444], [6.483, 6.102, 24.737], [2.982, 7.356, 26.319], [5.117, 4.74, 22.985], [2.982, 2.103, 26.314], [10.058, 1.74, 19.51], [9.983, 2.106, 26.315], [4.736, 7.343, 22.805], [8.125, 9.123, 21.392], [1.228, 8.503, 26.741], [1.232, 4.69, 25.222], [9.921, 6.424, 22.547], [1.191, 7.562, 22.754], [2.985, 0.856, 24.727], [8.231, 7.637, 22.845], [4.827, 8.967, 21.445], [4.728, 3.25, 26.743], [6.683, 6.338, 22.543], [2.975, 1.082, 22.739], [9.986, 3.575, 24.928], [8.226, 0.813, 26.684], [1.14, 5.029, 23.134], [1.239, 6.062, 26.691], [1.231, 9.942, 25.214], [9.933, 8.193, 21.057], [2.987, 6.106, 24.735], [2.981, 8.83, 24.932], [9.982, 6.102, 24.737], [8.234, 6.062, 26.692], [0.276, 1.584, 17.231], [6.467, 1.28, 22.673], [6.481, 0.852, 24.728], [4.734, 8.5, 26.74], [6.484, 7.354, 26.319], [8.119, 2.278, 23.042], [1.234, -0.265, 22.839], [9.983, 7.358, 26.316], [7.979, 5.723, 20.599], [4.663, -0.338, 23.118], [6.481, 2.105, 26.312], [8.234, 4.692, 25.22], [4.733, 6.059, 26.696], [1.899, 2.38, 15.131], [10.55, 5.491, 20.861], [3.248, 7.788, 18.593], [6.253, 3.07, 14.785], [8.244, -0.239, 23.09], [3.877, 0.976, 11.369], [1.588, 8.243, 18.969], [0.075, 5.46, 15.19], [1.081, 0.288, 19.669], [8.269, 3.229, 11.906], [3.545, 6.178, 18.957], [5.52, 5.296, 20.579], [4.949, 8.575, 11.63], [1.625, 1.181, 16.249], [3.331, 0.172, 20.928], [7.849, 10.015, 17.752], [4.491, 8.877, 19.191], [4.077, 2.81, 20.134], [8.265, 5.137, 23.103], [3.009, 1.047, 17.382], [7.59, 0.695, 14.521], [3.231, 7.884, 16.892], [4.972, 3.863, 21.314], [7.161, 5.218, 18.081], [7.881, 8.974, 19.115], [1.457, 2.825, 19.543], [0.448, 7.547, 16.295], [6.285, 1.604, 13.98], [9.951, 2.773, 21.182], [8.548, 5.274, 19.018], [6.31, 1.777, 12.159], [6.303, 5.056, 12.151], [6.308, 10.118, 17.096]]}, "run_times": ["melt and quench of 2 cells with the learned potential PET-MAD, 64 runs (175 atoms): 2,248 to 10,662 s each on 4 vCPUs (AMD EPYC, Intel Xeon).", "r²SCAN relaxation, 127 runs (175 atoms): 218 to 2,602 s each on 16 vCPUs (AMD EPYC, Intel Xeon).", "HSE06 single point, 2 runs (175 atoms): 895 to 1,028 s each on 16 vCPUs (AMD EPYC)."]}